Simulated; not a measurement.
{"formula": "AgCdAlTe3", "space_group": "Cm", "property": "band gap under pressure", "method": {"name": "r²SCAN+rVV10, from cells of slightly less and more volume with the shape and atoms relaxed, at 0 K", "program": "dft", "known_error": "In our tests of r²SCAN on nine mostly stiff crystals without moments, the gap's dE/d ln V was on average 1.0 eV from the measured one and its dE/dP 7 meV per GPa, though a soft crystal's error per GPa can be many times that."}, "notes": ["The slopes leave out spin–orbit coupling, which can change them.", "The remaining notes are on the crystal's structure and ground state.", "r²SCAN+rVV10 puts Cu's and Ag's filled d levels too high, so such a compound's gap is typically 0.6 to 1.1 eV too narrow, and can close."], "values": {"gap_slope_with_pressure_meV_per_GPa": 66.8, "gap_slope_with_log_volume_eV": -3.12, "least_direct_gap_slope_with_log_volume_eV": -3.04, "hydrostatic_bulk_modulus_GPa": 46.7}, "structure": {"cell": {"a": 14.828, "b": 4.427, "c": 6.434, "beta": 115.74}, "sites": [["Ag", "2a", 0, 0, 0], ["Cd", "2a", 0.3283, 0, 0.3257], ["Al", "2a", 0.6595, 0, 0.6421], ["Te", "2a", 0.1602, 0, 0.8833], ["Te", "2a", 0.5014, 0, 0.2558], ["Te", "2a", 0.8242, 0, 0.5899]], "relaxed_in": "r²SCAN+rVV10", "starting_structure": "a calculated one, made by putting other elements into a structure from the Materials Project or the Crystallography Open Database and relaxing it with the learned potential PET-OMat"}, "ground_state": {"method": "r²SCAN+rVV10", "program": "dft", "energy_above_hull_meV_per_atom": 19, "band_gap_eV": 0.92, "band_gap_with_spin_orbit_eV": 0.85, "magnetic_order": "none"}, "notes_on_the_results": {"notes": ["With 2% less and more volume (steps of 0.02 in ln V), and the shape and atoms relaxed, the pressure changes by +0.98 and −0.89 GPa, which is a bulk modulus of 46.7 GPa. Each 1% of volume changes a by 0.31%, b by 0.37% and c by 0.30%, and the angles too.", "The r²SCAN+rVV10 gap changes by +63 meV when squeezed and by −62 meV when stretched, so dE/d ln V is −3.12 eV and dE/dP is 66.8 meV per GPa.", "The least direct gap changes by +61 meV when squeezed and by −60 meV when stretched, so its dE/d ln V is −3.04 eV and its dE/dP is 65.2 meV per GPa."]}, "run_times": {"this_property": ["r²SCAN+rVV10 relaxation in a fixed cell, 7 runs (6 atoms, 192 k-points): from 7 s (1 step) to 20 s (5 steps) on 16 vCPUs (AMD EPYC), summing to 1.8 min.", "r²SCAN+rVV10 single point with band energies, 3 runs (6 atoms, 135 k-points, bands at 63 k-points): 12 to 13 s each on 4 vCPUs (AMD EPYC), summing to 38 s.", "Together these used 31 vCPU-minutes."]}}